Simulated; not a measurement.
{"formula": "Y3Ge4", "space_group": "Cmcm", "property": "barrier to an atom's migration", "of": {"atom": "Ge", "mechanism": "interstitial", "path": "the easiest"}, "method": {"name": "r²SCAN in a supercell, on paths from nudged elastic bands in the learned potential PET-OMat", "program": "The DFT code, with UPET 0.3.1 and ASE 3.30 for the paths"}, "notes": ["The barrier is the least energy, above the lowest form of one isolated interstitial, at which the hops that were found join into an endless path. The energy to make the interstitial, its binding to other defects, and zero-point motion are left out.", "The potential's own figures, the hops' lengths and the size corrections come from structures that the learned potential PET-OMat relaxed and DFT didn't. The potential was trained on PBE.", "Each energy has its own size correction, for the strain between the defect and its periodic copies, which the potential finds in a cell of 280 atoms.", "Within one search, any second potential only recalculates the energies, with no atom moved, and its figures aren't given here.", "An element's sites are numbered in the order in which the structure lists them.", "The search follows a limited number of forms and hops, and can miss a lower path.", "Fixed settings of the search for hops, unless a run says otherwise: BFGS relaxes the defect's forms to 0.015 eV/Å or for 150 steps, whichever comes first. Each hop is first relaxed halfway along, in up to 5 of the roomiest ways past the atoms in between. Only hops that may bear on a barrier, and a few more, get a band, by one of those ways. Another way gets one only if its middle lies below that band's top, so a lower way can be missed. A band starts with 5 to 9 images between its ends, and has springs of 1 eV/Å² and the improved tangent. FIRE moves it to 0.3 eV/Å or for 25 steps, and then, with its top image climbing and looser limits for the others, to 0.04 eV/Å or for 80 steps. A band that passes a resting place is split there. A top image that hasn't settled is then moved on its own, by BFGS. A hop is given up if its ends relax to other places, if over 0.12 eV/Å is left on its top image, or if an atom jumps over 2.2 Å between images. In a larger cell BFGS relaxes each form and saddle to 0.01 eV/Å or for 110 steps, with a saddle kept from moving along its band. Any band still running 120 minutes into the search is stopped, and so is any relaxation at 180 minutes.", "Fixed settings of DFT's correction of a hop: it takes up to 10 quasi-Newton steps, which start from the potential's force constants and move no atom over 0.2 Å. They end once the next is predicted to change the energy by under 0.02 eV, or 0.06 after the last that is allowed, and that change is added. A saddle whose first forces reach 0.15 eV/Å (rms) is also tested by a step off it, if any step is left."], "values": {"barrier_eV": 0.36, "path_crosses_the_crystal": "along a", "hops_calculated_in_DFT": [{"between": "two like forms of the interstitial", "atoms_move_by_Å": [2.21, 2.2, 1.17, 1.17], "saddle_above_the_lowest_form_eV": 0.36}], "neighbours_of_the_atom_that_moves_farthest": {"at_the_limiting_saddle": "3 Ge at 2.46 to 2.81 Å and 4 Y at 2.81 to 2.99 Å", "nearest_other_atom_there": "Ge at 3.45 Å", "nearest_Ge_when_it_is_on_its_lattice_site": "3 at 2.59 to 2.87 Å"}, "size_correction_in_the_barrier_eV": 0.07, "by_the_learned_potential_alone": {"barrier_eV": 0.45, "energies_along_the_limiting_hop_without_size_correction_eV": [0.0, 0.1, 0.25, 0.38, 0.24, 0.08, 0.0], "limiting_hop_bows_by_Å": 0.1}}, "structure": {"cell": {"a": 4.076, "b": 10.673, "c": 14.266}, "sites": [["Y", "4c", 0, 0.0459, 0.25], ["Y", "8f", 0, 0.3308, 0.0966], ["Ge", "4a", 0, 0, 0], ["Ge", "4c", 0, 0.7729, 0.25], ["Ge", "8f", 0, 0.3797, 0.6091]], "relaxed_in": "r²SCAN", "starting_structure": "a calculated one from the Materials Project"}, "ground_state": {"method": "r²SCAN", "program": "dft", "energy_above_hull_meV_per_atom": 1, "magnetic_order": "none"}, "notes_on_the_results": {"notes": ["The supercell has 70 atoms and repeats every 10.7 Å, with the crystal's lattice held. The interstitial is neutral, since the crystal is a metal. PET-MAD was tried first, but didn't reach the saddle of a hop that might decide the barrier.", "As the potential relaxes it, without DFT, the interstitial is a pair of Ge atoms 2.35 Å apart, in place of one on a site of Ge1.", "On the potential's interstitial and saddle, r²SCAN found forces of 0.11 eV/Å (rms). Relaxing them in r²SCAN moved atoms by up to 0.21 Å. That took 1 step for the interstitial and 2 steps for the saddle.", "Of 7 candidate hops, the potential has a finished band for 6. With no correction for the cell's size, it has the limiting hop's top at 0.38 eV. The lowest hops that this calculation left to the potential are one in which 3 atoms move together, by 4.70, 1.18 and 1.17 Å, with its top at 2.08 eV; one in which 4 atoms move together, by 4.11, 2.21, 1.18 and 1.17 Å, at 2.10 eV; one in which 3 atoms move, but not in step, by 5.33, 1.18 and 1.17 Å, at 2.17 eV by a path that bows 3.1 Å. Those with no finished band include one in which 4 atoms move, by 3.99, 3.99, 1.18 and 1.17 Å, whose roughly relaxed middle lies at 2.18 eV.", "No barrier is given for all three directions, since the search in the learned potential failed to reach the saddle of a hop that may decide the barrier, and a second search, in PET-OMat, gave no sound path either."]}, "run_times": {"this_property": ["The learned potential PET-MAD, relaxations and nudged elastic bands for an interstitial's hops, then single points of the smaller cell in PET-OMat (71 atoms, at least 14 paths, minima and saddles relaxed again with 281 atoms): 66 min on 16 vCPUs (AMD EPYC).", "The learned potential PET-OMat, relaxations and nudged elastic bands for an interstitial's hops, then single points of the smaller cell in PET-MAD (71 atoms, at least 6 paths, minima and saddles relaxed again with 281 atoms): 34 min on 16 vCPUs (AMD EPYC).", "The learned potential PET-OMat, finite-difference Hessian to precondition DFT's steps, 2 runs (71 atoms): 42 to 45 s each on 4 vCPUs (AMD EPYC).", "r²SCAN single point, 5 runs (71 atoms, 45 k-points): 81 s to 3.9 min each on 16 vCPUs (AMD EPYC), summing to 12 min.", "Together these used 30 vCPU-hours."]}}